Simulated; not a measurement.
{"formula": "Nb3Au2", "space_group": "I4/mmm", "property": "surface energy and work function", "of": {"face": "(1 0 1)", "terminations": ["half a plane of Au, with Nb at 0.66 Å and Au at 1.33 Å beneath it as cut", "half a plane of Au, with Nb at 0.66 Å and Nb at 1.33 Å beneath it as cut"]}, "method": {"name": "r²SCAN on a slab", "program": "dft", "known_error": "In our r²SCAN tests, work functions were 0.2 eV too low on average and up to 0.7 (37 faces of 16 crystals), and five elements' mean surface energies within 21% of measurement; compounds' are untested."}, "notes": ["The surface stress is rough: in our test on one face of a metal, it went from 0.8 to 1.9 N/m with the mesh and the thickness.", "The cut leaves half of one plane on each side, and a face that ends in a whole plane can have very different values.", "The cut breaks 26.3 Nb–Nb (2.85 to 3.40 Å), 18.8 Nb–Au (2.84 to 3.06 Å) and 7.5 Au–Au (2.86 Å) bonds per nm², for the two new faces together.", "The slab's two sides differ, so its energy and stress are their means, and any pair of numbers is in the order of the terminations.", "The slab is bare and stoichiometric. A learned potential (PET-OMat) chose its cut and starting positions, from which r²SCAN relaxed it, with its middle held. A reconstruction may have been missed, and no other thickness was tried.", "The values leave out spin–orbit coupling."], "values": {"mean_surface_energy_J_per_m2": 2.18, "work_function_eV": [3.88, 4.1], "mean_tensile_surface_stress_averaged_over_directions_N_per_m": 1.8, "outer_atoms_move_out_from_slab_middle_A": [{"Au": -0.06}, {"Au": -0.01}]}, "structure": {"cell": {"a": 3.403, "c": 15.275}, "sites": [["Nb", "2a", 0, 0, 0], ["Nb", "4e", 0, 0, 0.3999], ["Au", "4e", 0, 0, 0.1995]], "relaxed_in": "r²SCAN", "starting_structure": "a measured one from the Crystallography Open Database", "slab": {"atoms": 50, "thickness_A": 16.6, "surface_cell": {"a": 3.4, "b": 15.65, "gamma": 90.0}}}, "ground_state": {"method": "r²SCAN", "program": "dft", "energy_above_hull_meV_per_atom": 0, "magnetic_order": "none"}, "notes_on_the_results": {"notes": ["Another cut of this face gives 2.15 J/m², as the mean of its two sides.", "Another cut of this face gives 2.2 J/m²."]}, "run_times": {"this_property": ["The learned potential PET-OMat, first guess at the structure, which DFT may not use (5 atoms): 10 s on 4 vCPUs (AMD EPYC).", "The learned potential PET-OMat, screening and relaxations of candidate slabs, 3 runs (at most 112 atoms): from 32 s (1 face) to 90 s (14 faces) on 16 vCPUs (AMD EPYC), summing to 2.8 min.", "r²SCAN relaxation in a fixed cell, 6 runs (cell with vacuum): from 16 s (10 atoms, 121 k-points, 3 steps) to 11 min (30 atoms, 44 k-points, 5 steps) on 16 vCPUs, summing to 43 min.", "r²SCAN single point, 4 runs: from 35 s (10 atoms, 256 k-points, cell with vacuum) to 1.8 min (5 atoms, 2,208 k-points) on 4 vCPUs (Intel Xeon), summing to 5.1 min.", "r²SCAN single point, 7 runs: from 25 s (10 atoms, 1,280 k-points) to 8.3 min (60 atoms, 48 k-points, cell with vacuum) on 16 vCPUs, summing to 24 min.", "Together these used 19 vCPU-hours.", "These runs were for 6 cuts of its faces together."]}}